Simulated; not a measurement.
{"formula": "CaPd2", "space_group": "P6_3/mmc", "property": "electric field gradients and quadrupole couplings", "method": {"name": "r²SCAN", "program": "our DFT code", "known_error": "In our tests on 74 crystals, 83 quadrupole couplings of various elements lay typically 10% from the measured ones, and within 25% four times in five, though small ones can be far off."}, "notes": ["The gradients are for atoms at rest. Vzz is the tensor's principal value of largest size. A coupling is the size of eQVzz/h, for the isotope's tabulated quadrupole moment Q (Stone, IAEA, INDC(NDS)-0833, 2021). A site's number counts its element's sites in the structure's order."], "caution": "Some of these results are doubtful; see the notes after them.", "structure": {"cell": {"a": 5.414, "c": 8.898}, "sites": [["Ca", "4f", "1/3", "2/3", 0.0649], ["Pd", "2a", 0, 0, 0], ["Pd", "6h", 0.8315, 0.663, 0.25]], "relaxed_in": "r²SCAN", "starting_structure": "a calculated one from the Alexandria database"}, "values": {"sites": {"Ca": {"Vzz_1e21_V_per_m2": -0.12, "asymmetry": 0.0, "Vzz_axis": "along c (towards a neighbouring Ca)", "isotope": "43Ca", "quadrupole_coupling_size_MHz": 0.118, "highest_NQR_line_MHz": 0.025}, "Pd1": {"Vzz_1e21_V_per_m2": -7.82, "asymmetry": 0.0, "isotope": "105Pd", "quadrupole_coupling_size_MHz": 125, "highest_NQR_line_MHz": 37.4}, "Pd2": {"Vzz_1e21_V_per_m2": -8.83, "asymmetry": 0.57, "isotope": "105Pd", "quadrupole_coupling_size_MHz": 141, "highest_NQR_line_MHz": 40.0}}}, "ground_state": {"method": "r²SCAN", "program": "our DFT code", "energy_above_hull_meV_per_atom": 23, "magnetic_order": "none"}, "notes_on_the_results": {"notes": ["At Ca, a coarser mesh of k-points changes the gradient by 12%.", "The gradient at Pd1 and Pd2 is what is left of large parts that cancel. In our repeats of gradients over 0.3 × 10²¹ V/m² that passed our other checks, our DFT code's and VASP's sizes differed by over a quarter at 3 of 36 sites of Pd and 12 of 55 of Pt.", "At Pd1 and Pd2, a coarser mesh of k-points may change the gradient by up to a quarter, or by 0.04 × 10²¹ V/m² where it is small.", "The remaining notes are on the crystal's structure and ground state.", "The crystal lies 23 meV per atom above another structure of this formula, one from the Materials Project in space group Fd-3m."]}, "run_times": {"this_property": ["Our DFT code, r²SCAN single point with electric field gradients (12 atoms, 1,008 k-points): 15 s on 16 vCPUs (Intel Xeon).", "Our DFT code, r²SCAN single point with electric field gradients (12 atoms, 486 k-points): 35 s on 4 vCPUs (Intel Xeon).", "Together these used 6.3 vCPU-minutes."]}}